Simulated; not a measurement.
{"formula": "Pb2Pa2Se7", "space_group": "Imm2", "property": "Bader charges", "method": {"name": "r²SCAN+rVV10, with Bader's analysis of the density", "program": "our DFT code", "known_error": "In our tests on over 100 crystals, our DFT code's and VASP's mean charges of an element differed by 0.01 e in the median, and by about 0.3 e at most, in perchlorates, where our DFT code's match a calculation with all the electrons."}, "notes": ["Sites are numbered by element in the order of the structure's list, and are given only where an element's atoms differ by 0.05 e or more.", "A Bader charge is not an oxidation state: in a salt it's usually smaller, and in an alloy it also counts how the atoms share the space.", "Our own script averages the atoms' charges, and gives any maximum of the density on a bond between two like atoms of a non-metal or metalloid to those atoms.", "The values leave out spin–orbit coupling.", "The remaining notes are on the crystal's structure and ground state.", "Few compounds of Pa have been made, so a missing competing phase is likelier than usual.", "The ground state's two gaps alone don't show whether spin–orbit coupling has inverted the bands.", "Without spin–orbit coupling, the gap in r²SCAN+rVV10 of a compound of Pb, Bi or Po can be far wider than the real one, as it is in PbTe and Bi₂Te₃.", "With spin–orbit coupling a gap in r²SCAN+rVV10 is usually too narrow, unless the bands are inverted, so it needn't be nearer the real one than the gap without."], "values": {"mean_charges_e": {"Pb": 0.98, "Pa": 2.15, "Se": -0.89}, "charges_of_unlike_sites_e": {"Se1": -0.85, "Se2": -0.9, "Se3": -0.88, "Se4": -0.93}, "mean_basin_volumes_Å3": {"Pb": 24.8, "Pa": 19.8, "Se": 27.8}}, "structure": {"cell": {"a": 4.03, "b": 15.439, "c": 9.117}, "sites": [["Pb", "2a", 0, 0, 0], ["Pb", "2b", 0, 0.5, 0.0194], ["Pa", "4d", 0, 0.2421, 0.2397], ["Se", "2a", 0, 0, 0.3045], ["Se", "4d", 0, 0.1298, 0.7275], ["Se", "4d", 0, 0.3169, 0.9354], ["Se", "4d", 0, 0.3455, 0.5522]], "relaxed_in": "r²SCAN+rVV10", "starting_structure": "a calculated one from the Alexandria database"}, "ground_state": {"method": "r²SCAN+rVV10", "program": "our DFT code", "energy_above_hull_meV_per_atom": 29, "magnetic_order": "none"}, "run_times": {"this_property": ["Our DFT code, r²SCAN+rVV10 single point with Bader charges (11 atoms, 135 k-points): 3.8 min on 4 vCPUs (Intel Xeon)."]}}